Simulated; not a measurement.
{"formula": "Y2Pt2Zn15", "space_group": "R-3m", "property": "orbital make-up of the electronic states", "method": {"name": "r²SCAN, with Löwdin's projections of the states", "program": "our DFT code", "known_error": "In our tests on 61 crystals, our DFT code and VASP agreed within 0.05 eV on a centre and 1 point on a share nine times in ten, but another choice of orbitals often changes a share by 10 to 60% of itself, and typically moves a centre by 0.1 eV, or by 0.3 for an early metal's d and 0.7 for a metal's p."}, "notes": ["Our DFT code projects the states on free atoms' orbitals, made orthogonal by Löwdin's method, and our own script averages over energy, so counts and shares are approximate.", "A shell's centre is the mean energy of the middle 80% of its filled states, over all its element's atoms, and its marks are the means around their 10% and 90% points. Its count includes its share of the bonds, so a formally empty shell has one too.", "In our tests against measurement (in arXiv:1505.05245 and arXiv:2007.11150), r²SCAN put the d states of Zn and Cd 1.6 to 3.2 eV too high.", "Energies are from the Fermi level, and states are counted down to −12 eV, or −17 for Y 4d and Zn 3d. A shell may have gaps between its marks, so its centre is a mean and needn't be a level. Weight in a distant band can pull a mark far out, and the centre too.", "Densities of states are of both spins, and are converged to about 5%, except beside narrow peaks and in dips. Those at the Fermi level are averaged over about 0.1 eV, so beside a steep edge they take in its tail.", "The d shell of Y is wide enough to take in part of the neighbours' states, so its weight in the filled states and at the Fermi level can be too high.", "These states are calculated without spin–orbit coupling, which would split Pt 5d."], "caution": "Some of these results are doubtful; see the notes after them.", "structure": {"cell": {"a": 8.891, "c": 12.952}, "sites": [["Y", "6c", 0, 0, 0.338], ["Pt", "6c", 0, 0, 0.1131], ["Zn", "9d", 0.5, 0, 0.5], ["Zn", "18f", 0.2864, 0, 0], ["Zn", "18h", 0.1635, 0.8365, 0.4855]], "relaxed_in": "r²SCAN", "starting_structure": "a calculated one from the Alexandria database"}, "values": {"filled_shells": {"Y 4d": {"electrons_per_atom": 2.8, "centre_eV": -2.26, "lower_mark_eV": -6.7, "upper_mark_eV": -0.3}, "Pt 5d": {"electrons_per_atom": 9.3, "centre_eV": -3.33, "lower_mark_eV": -5.6, "upper_mark_eV": -1.8}, "Zn 3d": {"electrons_per_atom": 10.0, "centre_eV": -7.7, "lower_mark_eV": -8.4, "upper_mark_eV": -7.1}}, "states_at_the_fermi_level_per_eV_per_atom": 0.38, "mean_states_per_eV_per_atom_in_ranges_from_the_fermi_level": {"−1.5 to 0 eV": 0.36, "−0.3 to 0 eV": 0.35, "0 to 0.3 eV": 0.37, "0 to 1.5 eV": 0.25}, "shares_at_the_fermi_level_percent": {"Y 4d": 31, "Pt 5d": 8, "Zn 3d": 2, "the rest": 59}, "states_at_the_fermi_level_per_eV_per_atom_of_its_element": {"Y 4d": 1.12, "Pt 5d": 0.27, "Zn 3d": 0.01}}, "ground_state": {"method": "r²SCAN", "program": "our DFT code", "energy_above_hull_meV_per_atom": 26, "magnetic_order": "none"}, "notes_on_the_results": {"notes": ["Within 1.5 eV of the Fermi level the density of states, per eV and atom and averaged over about 0.1 eV, is highest (0.42) at −1.15 eV. Within 1.5 eV of the Fermi level it is lowest (0.19) at +0.95 eV.", "The rest of the states lies in shells that aren't named, such as most elements' outer s, or in no orbital, as between the atoms. At the Fermi level it is so large that the named shells are a poor description. Most metals' empty p shells aren't projected on, so their neighbours' counts and shares take in part of that weight."]}, "run_times": {"this_property": ["Our DFT code, r²SCAN single point with density of states (19 atoms, 6×6×6 k-mesh, 10×10×10 k-mesh for the density of states): 38 s on 16 vCPUs (AMD EPYC)."]}}